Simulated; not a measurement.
{"formula": "Na2SrP4O12", "space_group": "P4/nbm", "property": "phonon spectrum", "method": {"name": "harmonic phonons by finite displacements in r²SCAN", "program": "The DFT code for the forces and phonopy 4.13 for the interpolation, with our own scripts for the force constants and sums", "known_error": "In our tests of r²SCAN on insulators without moments, the highest optical frequency at Γ, without any longitudinal shift, was typically 1.3% from the measured one (91 crystals) and the entropy at 298 K 1.2% (62), with nine in ten within about 6 and 4%, but one soft polar mode was 30% too low."}, "notes": ["The force constants are from frozen waves at 6 distinct wavevectors, on a superlattice that is at least 9 Å across.", "The LO–TO splitting is from Born charges and ε∞ found by perturbation theory with r²SCAN.", "The optical frequencies at Γ are without the shift of the longitudinal modes.", "On a superlattice under 10 Å across the displacements may be off by 5% or more, since it has few of the long waves on which they rest.", "The sums over the modes are given whether or not the crystal survives to each temperature, and leave out anharmonicity and thermal expansion.", "An instability between the calculated wavevectors could be missed, as could a weak one to a uniform strain.", "The Debye temperature is that of a Debye spectrum with the same mean frequency, and can lie far from the usual one, which rests on the sound waves.", "The dispersion's lines are in the reciprocal axes of the conventional cell, and run from Γ up to the wave that doubles the primitive cell. A point with * is interpolated, which is least sure for the lowest branches, and can make a real mode imaginary. At ζ = 0 the longitudinal modes have their shift for that direction. On a superlattice under 10 Å across, a low mode with * can be off by half or more, as one was in our test of HfVGe. Only the lowest and the highest modes are listed, and … stands for the rest.", "The remaining notes are on the crystal's structure and ground state.", "The gap in r²SCAN is typically 20 to 30% too narrow, by our tests."], "values": {"has_imaginary_modes": false, "highest_frequency_cm-1": 1351, "optical_frequencies_at_gamma_cm-1": [40, 68, 68, 78, 102, 105, 105, 110, 110, 120, 122, 124, 128, 132, 132, 132, 151, 159, 159, 164, 164, 168, 168, 187, 198, 198, 199, 206, 210, 212, 214, 220, 220, 228, 228, 233, 237, 245, 248, 248, 250, 302, 302, 316, 327, 327, 331, 339, 339, 342, 354, 354, 355, 359, 359, 370, 370, 383, 383, 408, 412, 441, 451, 461, 466, 467, 501, 501, 531, 534, 534, 561, 562, 564, 564, 565, 565, 593, 607, 655, 662, 696, 696, 706, 706, 781, 789, 854, 854, 954, 954, 975, 978, 978, 1013, 1079, 1113, 1113, 1118, 1118, 1142, 1173, 1173, 1249, 1256, 1263, 1263, 1273, 1273, 1273, 1274], "highest_longitudinal_frequency_at_gamma_cm-1": 1349, "frequencies_at_zone_boundary_cm-1": {"X": [48, 48, 65, 65, 79, 79, 81, 81, 98, 98, 103, 103, 126, 126, 126, 126, 129, 129, 147, 147, 147, 147, 158, 158, 172, 172, 196, 196, 204, 204, 207, 207, 211, 211, 222, 222, 233, 233, 239, 239, 244, 244, 249, 249, 310, 310, 314, 314, 328, 328, 341, 341, 343, 343, 359, 359, 359, 359, 376, 376, 381, 381, 411, 411, 452, 452, 458, 458, 489, 489, 518, 518, 554, 554, 562, 562, 562, 562, 565, 565, 602, 602, 658, 658, 700, 700, 706, 706, 785, 785, 854, 854, 966, 966, 976, 976, 1021, 1021, 1094, 1094, 1116, 1116, 1151, 1151, 1172, 1172, 1253, 1253, 1264, 1264, 1274, 1274, 1277, 1277], "M": [49, 49, 79, 79, 82, 82, 87, 87, 100, 100, 103, 103, 113, 113, 123, 123, 136, 136, 138, 138, 148, 148, 161, 161, 167, 167, 202, 202, 203, 203, 203, 203, 203, 203, 232, 232, 232, 232, 239, 239, 245, 245, 245, 245, 305, 305, 321, 321, 324, 324, 345, 345, 352, 352, 353, 353, 361, 361, 371, 371, 393, 393, 411, 411, 448, 448, 458, 458, 494, 494, 494, 494, 558, 558, 560, 560, 562, 562, 571, 571, 604, 604, 658, 658, 696, 696, 705, 705, 790, 790, 854, 854, 941, 941, 990, 990, 1032, 1032, 1086, 1086, 1114, 1114, 1155, 1155, 1172, 1172, 1255, 1255, 1265, 1265, 1266, 1266, 1282, 1282], "Z": [71, 79, 79, 89, 91, 97, 97, 97, 97, 117, 117, 120, 121, 128, 133, 133, 135, 148, 153, 155, 155, 167, 167, 170, 174, 178, 178, 188, 191, 191, 196, 197, 216, 221, 221, 221, 221, 224, 247, 248, 253, 253, 254, 255, 291, 291, 293, 305, 310, 314, 314, 329, 332, 351, 351, 362, 362, 368, 374, 374, 383, 383, 412, 421, 450, 450, 463, 465, 467, 498, 498, 516, 532, 532, 562, 565, 566, 566, 566, 566, 594, 610, 643, 660, 697, 697, 702, 702, 797, 798, 854, 854, 941, 941, 952, 952, 968, 996, 1073, 1082, 1110, 1110, 1117, 1117, 1162, 1167, 1263, 1284, 1284, 1286, 1287, 1287, 1303, 1351], "R": [77, 77, 79, 79, 90, 90, 103, 103, 107, 107, 119, 119, 127, 127, 133, 133, 145, 145, 152, 152, 160, 160, 167, 167, 173, 173, 184, 184, 190, 190, 207, 207, 211, 211, 220, 220, 221, 221, 246, 246, 248, 248, 254, 254, 296, 296, 305, 305, 306, 306, 317, 317, 345, 345, 359, 359, 362, 362, 377, 377, 378, 378, 417, 417, 456, 456, 458, 458, 487, 487, 515, 515, 528, 528, 563, 563, 564, 564, 566, 566, 604, 604, 650, 650, 699, 699, 700, 700, 798, 798, 854, 854, 947, 947, 948, 948, 984, 984, 1077, 1077, 1113, 1113, 1113, 1113, 1165, 1165, 1269, 1269, 1286, 1286, 1287, 1287, 1330, 1330], "A": [77, 77, 81, 81, 89, 89, 96, 96, 97, 97, 103, 103, 138, 138, 145, 145, 149, 149, 150, 150, 162, 162, 164, 164, 171, 171, 189, 189, 194, 194, 199, 199, 204, 204, 216, 216, 240, 240, 242, 242, 243, 243, 253, 253, 300, 300, 300, 300, 310, 310, 314, 314, 351, 351, 356, 356, 361, 361, 369, 369, 386, 386, 417, 417, 452, 452, 456, 456, 492, 492, 495, 495, 546, 546, 561, 561, 564, 564, 569, 569, 604, 604, 648, 648, 698, 698, 700, 700, 800, 800, 854, 854, 933, 933, 968, 968, 980, 980, 1076, 1076, 1113, 1113, 1114, 1114, 1165, 1165, 1271, 1271, 1274, 1274, 1303, 1303, 1324, 1324]}, "dispersion_cm-1": {"(ζ, 0, 0)": {"ζ = 0": [0, 0, 0, 40, 68, 69, 78, 102, 105, 105, 110, 118, 120, 122, 124, 128, 132, 132, 132, "…", 1263, 1273, 1273, 1273, 1274, 1276], "ζ = 1/4*": [29, 34, 48, 51, 72, 74, 78, 91, 92, 103, 113, 120, 121, 122, 127, 127, "…", 1269, 1273, 1275, 1275, 1277], "ζ = 1/2": [48, 48, 65, 65, 79, 79, 81, 81, 98, 98, 103, 103, 125, 125, 126, 126, 129, 129, 147, 147, 147, 147, 158, 158, 172, 172, 196, 196, 204, 204, "…", 1172, 1172, 1253, 1253, 1264, 1264, 1274, 1274, 1277, 1277]}, "(ζ, ζ, 0)": {"ζ = 0": [0, 0, 0, 40, 68, 69, 78, 102, 105, 105, 110, 118, 120, 122, 124, 128, 132, 132, 132, "…", 1263, 1273, 1273, 1273, 1274, 1276], "ζ = 1/4*": [40, 40, 54, 74, 76, 78, 78, 83, 94, 106, 107, 112, 113, 119, 127, "…", 1268, 1269, 1271, 1279, 1280], "ζ = 1/2": [49, 49, 79, 79, 82, 82, 87, 87, 100, 100, 103, 103, 113, 113, 123, 123, 136, 136, 138, 138, 148, 148, 161, 161, 167, 167, 202, 202, 203, 203, "…", 1172, 1172, 1255, 1255, 1265, 1265, 1266, 1266, 1282, 1282]}, "(0, 0, ζ)": {"ζ = 0": [0, 0, 0, 40, 68, 68, 84, 102, 105, 105, 110, 110, 120, 122, 124, 132, 132, 132, 142, 152, 159, 159, "…", 1256, 1263, 1263, 1273, 1273, 1273, 1349], "ζ = 1/4*": [56, 56, 76, 76, 82, 83, 86, 89, 109, 109, 122, 123, 123, 123, 135, 135, 135, 142, 143, 144, 144, "…", 1271, 1271, 1280, 1282, 1282, 1284, 1350], "ζ = 1/2": [71, 79, 79, 89, 91, 97, 97, 97, 97, 117, 117, 120, 121, 128, 133, 133, 135, 148, 153, 155, 155, "…", 1284, 1284, 1286, 1287, 1287, 1303, 1351]}}, "density_of_states": {"bin_width_cm-1": 100, "percent_of_modes": [7, 18, 14, 15, 7, 9, 5, 3, 2, 4, 2, 5, 6, 1]}, "mean_frequency_cm-1": 492, "mean_frequency_by_element_cm-1": {"Na": 177, "Sr": 144, "P": 634, "O": 526}, "debye_temperature_of_the_mean_frequency_K": 943, "widest_gap_cm-1": 79, "branch_groups": [{"branches": 44, "range_cm-1": [0, 279], "kinetic_energy_percent": {"O": 47, "Na": 26, "Sr": 13, "P": 13}}, {"branches": 18, "range_cm-1": [291, 393], "kinetic_energy_percent": {"O": 87, "P": 11}}, {"branches": 2, "range_cm-1": [408, 421], "kinetic_energy_percent": {"O": 63, "P": 36}}, {"branches": 16, "range_cm-1": [441, 571], "kinetic_energy_percent": {"O": 75, "P": 24}}, {"branches": 2, "range_cm-1": [593, 610], "kinetic_energy_percent": {"O": 77, "P": 23}}, {"branches": 2, "range_cm-1": [643, 662], "kinetic_energy_percent": {"O": 54, "P": 46}}, {"branches": 4, "range_cm-1": [696, 706], "kinetic_energy_percent": {"P": 55, "O": 45}}, {"branches": 2, "range_cm-1": [781, 805], "kinetic_energy_percent": {"P": 65, "O": 35}}, {"branches": 2, "range_cm-1": [853, 854], "kinetic_energy_percent": {"O": 90, "P": 10}}, {"branches": 6, "range_cm-1": [933, 1032], "kinetic_energy_percent": {"O": 84, "P": 16}}, {"branches": 6, "range_cm-1": [1073, 1155], "kinetic_energy_percent": {"O": 78, "P": 22}}, {"branches": 2, "range_cm-1": [1162, 1173], "kinetic_energy_percent": {"O": 70, "P": 30}}, {"branches": 8, "range_cm-1": [1249, 1351], "kinetic_energy_percent": {"O": 54, "P": 46}}], "zero_point_energy_meV_per_atom": 91.4, "vibrational_free_energy_meV_per_atom": {"50 K": 91, "100 K": 90, "200 K": 81, "298 K": 67, "600 K": -10, "1000 K": -162}, "vibrational_entropy_J_per_K_mol_atoms": {"50 K": 1.2, "100 K": 4.5, "200 K": 11.4, "298 K": 17.3, "600 K": 30.7, "1000 K": 42.2}, "isochoric_heat_capacity_J_per_K_mol_atoms": {"50 K": 2.7, "100 K": 7.1, "200 K": 13.0, "298 K": 16.4, "600 K": 21.4, "1000 K": 23.5}, "isochoric_specific_heat_at_298_K_J_per_g_K": 0.694, "mean_on_site_force_constant_N_per_m": {"Na": 52, "Sr": 126, "P": 1028, "O": 382}, "rms_displacement_along_one_axis_at_298_K_Å": {"Na": 0.149, "Sr": 0.082, "P": 0.077, "O": 0.098}, "rms_displacement_along_one_axis_at_0_K_Å": {"Na": 0.073, "Sr": 0.04, "P": 0.042, "O": 0.059}, "rms_displacement_by_axis_at_298_K_Å": {"Na": {"c": 0.144, "perpendicular to c": 0.152}, "Sr": {"c": 0.09, "perpendicular to c": 0.078}, "P": {"c": 0.081, "perpendicular to c": 0.075}, "O": {"c": 0.099, "perpendicular to c": 0.098}}}, "structure": {"origin_choice": 2, "cell": {"a": 9.846, "c": 4.996}, "sites": [["Na", "4e", 0, 0, 0], ["Sr", "2a", 0.25, 0.25, 0], ["P", "8l", 0.5374, 0.25, 0.5], ["O", "8m", 0.1402, 0.8598, 0.3686], ["O", "16n", 0.0368, 0.1879, 0.272]], "relaxed_in": "r²SCAN", "starting_structure": "a measured one from the Crystallography Open Database"}, "ground_state": {"method": "r²SCAN", "program": "dft", "energy_above_hull_meV_per_atom": 0, "magnetic_order": "none"}, "notes_on_the_results": {"notes": ["The zone's boundary is listed only where a wave doubles the cell. The softest mode there has 44% of its kinetic energy on O, 22% on P, 18% on Sr and 17% on Na, and moves the atoms mostly along c. Na moves furthest."]}, "run_times": {"this_property": ["r²SCAN single point (38 atoms, 32 k-points): 30 s on 4 vCPUs (AMD EPYC).", "r²SCAN single point, 75 runs: from 15 s (38 atoms, 32 k-points) to 69 s (76 atoms, 16 k-points) on 16 vCPUs, summing to 39 min.", "r²SCAN DFPT permittivity and Born charges with their ground state (38 atoms, 24 k-points, further k-points of its own for the field's response): 28 s on 16 vCPUs (AMD EPYC).", "phonopy, phonon spectrum and thermal properties from given force constants (38 atoms): 6 s on 4 vCPUs (AMD EPYC).", "phonopy, phonon density of states from given force constants (38 atoms): 3 s on 4 vCPUs (AMD EPYC).", "phonopy, phonon dispersion from given force constants (38 atoms): 3 s on 4 vCPUs (AMD EPYC).", "Together these used 11 vCPU-hours."]}}